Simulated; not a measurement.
{"formula": "Tl2PbMgO6", "space_group": "R3", "property": "spin–orbit splittings at the band edges", "method": {"name": "r²SCAN with spin–orbit coupling", "program": "dft", "known_error": "In our tests on 11 semiconductors with no atom heavier than tellurium, r²SCAN's split-off energies were typically 5% under the measured ones (in Carrier and Wei, arXiv:cond-mat/0403409), while its gaps are usually too narrow, and its spin splittings have had only one test against measurement (Sakano et al., arXiv:1205.3005)."}, "notes": ["The bands, and so the gap, were made self-consistent with spin–orbit coupling, with no atom moved.", "Coordinates of k are in the reciprocal axes of the conventional cell."], "caution": "Some of these results are doubtful; see the notes after them.", "structure": {"cell": {"a": 5.595, "c": 14.542}, "sites": [["Tl", "3a", 0, 0, 0], ["Tl", "3a", 0, 0, 0.4967], ["Pb", "3a", 0, 0, 0.2202], ["Mg", "3a", 0, 0, 0.7195], ["O", "9b", 0.0499, 0.3524, 0.786], ["O", "9b", 0.0558, 0.6909, 0.2884]], "relaxed_in": "r²SCAN", "starting_structure": "a calculated one from the Alexandria database"}, "values": {"r²SCAN_gap_without_the_coupling_eV": 0.5, "r²SCAN_gap_with_the_coupling_eV": 0.47, "valence_top_at": "near k = (0, 0, 0.5)", "conduction_bottom_at": "Γ", "valence_spin_splitting_meV": 59, "conduction_spin_splitting_meV": 0, "conduction_spin_splitting_coefficient_α_eV_Å": 0.07}, "ground_state": {"method": "r²SCAN", "program": "dft", "energy_above_hull_meV_per_atom": 22, "magnetic_order": "none"}, "notes_on_the_results": {"notes": ["r²SCAN's gap with the coupling, 0.47 eV, is well under HSE06's with spin–orbit coupling, 1.27, which can make the spin splittings many times too large.", "Without the coupling, neither edge is a threefold level that lies clear of the other bands, so no split-off energy is given.", "Spins at the valence edge: the band's two branches lie 59 meV apart, with their spins along [0 0 1]. The edge is a valley away from the k-points at which time reversal makes them meet, so it has no linear coefficient. Of such points the band comes nearest to the edge at Γ, 21 meV lower, near which its branches part by 2αk, with α of 0.19 eV Å along [0 0 1] and next to nothing across it.", "Spins at the conduction edge: the band's two branches lie within 1 meV of each other. Near Γ they part by 2αk, with a linear coefficient α of 0.07 eV Å across [0 0 1] and next to nothing along it. The spins circle round the point at right angles to k, in Rashba's pattern. Their component along any one axis makes up at most 50% of their squared length, with each direction of k weighted by its splitting squared. Rashba's pattern makes up 99% of the spins' squared length, with the same weights.", "The remaining notes are on the crystal's structure and ground state.", "In r²SCAN, a gap as narrow as this crystal's is often half the real one, or less."]}, "run_times": {"this_property": ["r²SCAN+SOC single point with band energies (10 atoms, 5×5×5 k-mesh, with a search for the band edges over many further k-points): 18 s on 16 vCPUs (Intel Xeon)."]}}